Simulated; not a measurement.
{"formula": "BiTeI", "space_group": "P3m1", "property": "the optical frequencies, with the atoms that move in each", "method": {"name": "lattice dynamics at Γ, starting from the crystal as relaxed in LDA", "program": "our DFT code", "run_in": "LDA", "as_run": ["Our DFT code calculated the vibrations at Γ by perturbation theory in LDA, for the relaxed crystal."], "in_general": "The harmonic frequencies at the zone centre of the primitive cell are calculated in the ground state's own method and magnetic order, for a metal or an insulator. They leave out the longitudinal shift, anharmonicity and the rest of the zone, so they can't show that a crystal is stable. Against 15 or more crystals' measurements, r²SCAN's and HSE06's highest frequency was typically 2 or 3% off, more if soft. Our DFT code gives the force constants, or VASP the forces on displaced atoms, from which our own scripts take them. The scripts impose the crystal's symmetry and the acoustic sum rule, and find the modes.", "caveats": ["It is sometimes given in P3, a subgroup of this structure's P3m1."]}, "notes": ["Our DFT code calculated the vibrations at Γ by perturbation theory in LDA, for the relaxed crystal."], "values": {"lowest_optical_vibration_at_Γ_in_cm⁻¹": 66, "highest_vibration_at_Γ_without_the_longitudinal_shift_in_cm⁻¹": 152}, "structure": {"cell": {"a": 4.3, "c": 6.682}, "sites": [["Bi", "1a", 0, 0, 0], ["Te", "1b", "1/3", "2/3", 0.2542], ["I", "1c", "2/3", "1/3", 0.6893]], "relaxed_in": "LDA", "starting_structure": "a calculated one from the Materials Project"}, "notes_on_the_results": {"notes": ["Optical vibrations at Γ in cm⁻¹, each with the element that has the largest share of its kinetic energy: 66 (×2, 67% I), 97 (71% I), 110 (×2, 72% Te), 152 (52% Te). In a polar crystal these are the transverse frequencies.", "Each element's frequency in cm⁻¹, if one of its atoms moved in every primitive cell, all in step, with the other atoms held, as a root mean square over sites and directions: Bi 81, Te 102 and I 69. The root mean square of all the frequencies at Γ, with the three acoustic ones as zero, is 85 cm⁻¹."]}, "run_times": {"this_calculation": ["Our DFT code, LDA DFPT Γ-point phonons with their ground state (3 atoms, 243 k-points): 55 s on 4 vCPUs (Intel Xeon)."]}}